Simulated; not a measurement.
{"formula": "V6Mn5Fe", "space_group": "Immm", "property": "magnetic moments under pressure", "method": {"name": "r²SCAN, from cells of slightly less and more volume with the shape and atoms relaxed, at 0 K", "program": "dft", "known_error": "In our tests of r²SCAN on three strongly magnetic metals, the net moment's fall with pressure was within 12% of the measured one in two of them, but three times too small in YFe₂, and in 29 crystals whose d ln m/d ln V was 1 or more, another meta-GGA found no magnetic order in half, and typically differed by a factor of two in the rest."}, "notes": ["r²SCAN can give V, Cr or Mn moments that are too large, or that the real metal lacks, and may then make it far too soft. In one test, on ten metals in which a third or more of the atoms were of those elements and had at least 1 μB, three bulk moduli were 24 to 43% below the measured ones, and the rest within 18%.", "The remaining notes are on the crystal's structure and ground state.", "r²SCAN puts the magnetic metals Cr, Fe and Co too low in energy beside many of their compounds, so one that has been made can seem unstable, most of all where that element is among its competing phases.", "r²SCAN can give a metal moments that are too large, or that the real one lacks, and can choose the wrong order.", "r²SCAN's large moments on V made several metals' volumes over 5% too large in our tests."], "structure": {"cell": {"a": 4.221, "b": 5.961, "c": 12.664}, "sites": [["V", "4g", 0, 0.2517, 0], ["V", "8l", 0, 0.2491, 0.3341], ["Mn", "2b", 0, 0.5, 0.5], ["Mn", "4i", 0, 0, 0.1661], ["Mn", "4j", 0.5, 0, 0.3325], ["Fe", "2c", 0.5, 0.5, 0]], "relaxed_in": "r²SCAN", "starting_structure": "a calculated one from the Alexandria database"}, "values": {"log_moment_slope_with_log_volume": 1.74, "hydrostatic_bulk_modulus_GPa": 92.3}, "ground_state": {"method": "r²SCAN", "program": "dft", "energy_above_hull_meV_per_atom": 3, "magnetic_order": "ferrimagnetic"}, "notes_on_the_results": {"notes": ["With 2% less and more volume (steps of 0.02 in ln V), and the shape and atoms relaxed, in the same magnetic order, the pressure changes by +1.92 and −1.77 GPa, which is a bulk modulus of 92.3 GPa. Each 1% of volume changes a by 0.33%, b by 0.34% and c by 0.33%.", "The integral of the spin density's size, which is 2.62 μB per atom, changes by −3.58% when squeezed and by +3.37% when stretched, so d ln m/d ln V is 1.74. The net moment changes by −0.098 and +0.087 μB per formula unit."]}, "run_times": {"this_property": ["r²SCAN relaxation in a fixed cell, 6 runs (12 atoms, 540 k-points, spin-polarised): from 23 s (1 step) to 2.5 min (3 steps) on 16 vCPUs (Intel Xeon), summing to 6.5 min."]}}